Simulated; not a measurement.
{"formula": "Mg3HfPd12", "space_group": "P4/mmm", "property": "relaxed structure and formation energy", "method": {"name": "r²SCAN", "program": "dft", "known_error": "On alloys and other crystals with few anions or none in our tests, it missed measured formation enthalpies by 0.05 eV per atom and volumes by 1.5% on average. Its competing phases and elements may have used any of our builds. Put on one zero, their energies agreed within 0.13 meV per atom in nine of ten, but about one magnetic run in fifty ended in another state."}, "notes": ["A learned potential took the relaxation's first steps, and DFT finished it. No distortion of lower symmetry was looked for, except any that an order of spins or orbitals brings, so the crystal may be unstable against one.", "The values with spin–orbit coupling rest on a further run, with no atom moved. All the others leave it out.", "The hull is built from a list of measured and predicted phases of these elements, in the same method. Most of those were relaxed by a learned potential and then loosely by DFT, which in a few left the potential's cell as it was.", "In our tests the cohesive energies of 22 transition metals missed by 0.4 eV per atom on average, and a compound carries its elements' errors in proportion.", "The states at the Fermi level are averaged over about 0.1 eV.", "A label such as Mg1 counts that element's sites, in the structure's order.", "The formation energy is relative to hcp Mg, hcp Hf and fcc Pd (ferromagnetic in r²SCAN, unlike the real metal; the moments lower that metal by about 10 meV per Pd atom).", "Our list of phases has no other structure of this formula, so none was compared."], "structure": {"cell": {"a": 3.959, "c": 15.688}, "sites": [["Mg", "1a", 0, 0, 0], ["Mg", "2g", 0, 0, 0.2477], ["Hf", "1b", 0, 0, 0.5], ["Pd", "1c", 0.5, 0.5, 0], ["Pd", "1d", 0.5, 0.5, 0.5], ["Pd", "2h", 0.5, 0.5, 0.2487], ["Pd", "4i", 0, 0.5, 0.124], ["Pd", "4i", 0, 0.5, 0.3746]], "relaxed_in": "r²SCAN", "before_relaxation": {"source": "a calculated one from the Alexandria database", "space_group": "P4/mmm", "cell": {"a": 3.994, "c": 15.833}, "sites": [["Mg", "1a", 0, 0, 0], ["Mg", "2g", 0, 0, 0.2475], ["Hf", "1b", 0, 0, 0.5], ["Pd", "1c", 0.5, 0.5, 0], ["Pd", "1d", 0.5, 0.5, 0.5], ["Pd", "2h", 0.5, 0.5, 0.2489], ["Pd", "4i", 0, 0.5, 0.1238], ["Pd", "4i", 0, 0.5, 0.3748]]}}, "values": {"formation_energy_eV_per_atom": -0.574, "energy_above_hull_meV_per_atom": 10, "cohesive_energy_eV_per_atom": 4.37, "band_gap_eV": 0.0, "states_at_fermi_level_per_eV_per_atom": 0.82, "unenhanced_sommerfeld_coefficient_mJ_per_K2_per_mol_of_atoms": 1.94, "density_g_per_cm3": 10.32, "volume_Å3_per_atom": 15.37, "magnetic_order": "none", "formation_energy_with_spin_orbit_eV_per_atom": -0.572, "band_gap_with_spin_orbit_eV": 0.0, "states_at_fermi_level_with_spin_orbit_per_eV_per_atom": 0.81, "dimensions_of_bonding": 3, "is_polar": false, "nearest_neighbours_Å": {"Mg–Pd": 2.77, "Pd–Pd": 2.77, "Hf–Pd": 2.79}, "neighbours": {"Mg1 and Mg2": "12 Pd at 2.77 to 2.81 Å [cuboctahedron]", "Hf": "12 Pd (8 at 2.79 and 4 at 2.80 Å) [cuboctahedron]", "Pd1 and Pd3": "8 Pd at 2.77 to 2.80 Å and 4 Mg at 2.80 Å [cuboctahedron]", "Pd2": "8 Pd at 2.79 Å and 4 Hf at 2.80 Å [cuboctahedron]", "Pd4": "4 Mg at 2.77 Å and 8 Pd (2 at 2.77, 2 at 2.78 and 4 at 2.80 Å) [cuboctahedron]", "Pd5": "2 Hf at 2.79 Å, 8 Pd (2 at 2.79 and 6 at 2.80 Å) and 2 Mg at 2.81 Å [cuboctahedron]"}, "shortest_distances_of_other_pairs_Å": {"Mg–Mg": 3.89, "Mg–Hf": 3.96, "Hf–Hf": 3.96}, "lowest_mixture_of_other_formulas": [{"formula": "MgPd3", "space_group": "I4/mmm", "share_of_atoms": 0.5, "formation_energy_eV_per_atom": -0.471, "structure_is_from": "the Materials Project"}, {"formula": "MgHfPd6", "space_group": "P4/mmm", "share_of_atoms": 0.5, "formation_energy_eV_per_atom": -0.697, "structure_is_from": "Alexandria"}], "energy_above_that_mixture_meV_per_atom": 10}, "notes_on_the_results": {"notes": ["The relaxed crystal is itself among the listed phases, one from Alexandria.", "No lower state came from starting with parallel or opposed spins."]}, "run_times": {"relaxation_and_ground_state": ["The learned potential PET-MAD, first guess at the structure, which DFT may not use (16 atoms): 7 s on 4 vCPUs (AMD EPYC).", "r²SCAN single point, 3 runs (16 atoms): from 17 s (32 k-points, spin-polarised) to 23 s (196 k-points, light settings) on 4 vCPUs, summing to 61 s.", "r²SCAN single point, 19 runs: from 9 s (16 atoms, 243 k-points, spin-polarised, light settings) to 29 s (32 atoms, 98 k-points, spin-polarised, light settings) on 16 vCPUs (Intel Xeon), summing to 5.3 min.", "r²SCAN relaxation (16 atoms, 196 k-points, 4 steps): 13 s on 16 vCPUs (Intel Xeon).", "r²SCAN single point with band energies (16 atoms, 196 k-points, bands at 111 k-points): 17 s on 16 vCPUs (Intel Xeon).", "r²SCAN single point with density of states (16 atoms, 98 k-points, 784-point k-mesh for the density of states): 18 s on 16 vCPUs (Intel Xeon).", "r²SCAN+SOC single point with density of states (16 atoms, 98 k-points, 784-point k-mesh for the density of states): 33 s on 16 vCPUs (Intel Xeon).", "Together these used 1.8 vCPU-hours."]}}